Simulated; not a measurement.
{"formula": "La3Au3Sb4", "space_group": "I-43d", "property": "surface energy and band edges", "of": {"face": "(1 0 0)", "termination": "half a plane of La2Au2, with 2 Sb at 0.86 Å beneath it as cut"}, "method": {"name": "r²SCAN+rVV10 on a slab, with HSE06 for the band edges that are marked so", "program": "dft", "known_error": "In our tests on ten faces, ionisation energies were on average 0.4 eV off in HSE06 and 0.8 in r²SCAN, and up to 1.1 and 1.7 too low (MgO), and seven faces' affinities 0.3 and 0.4 eV off on average, and up to 0.9 and 1.2; the surface energy is untested."}, "notes": ["The band edges given are the crystal's own.", "The surface stress is rough: in our test on one face of a metal, it went from 0.8 to 1.9 N/m with the mesh and the thickness.", "The cut leaves half of one plane on each side, and a face that ends in a whole plane can have very different values.", "The cut breaks 15.5 La–Sb (3.50 to 3.53 Å), 7.8 Au–Sb (2.84 Å) and 7.8 La–Au (3.11 Å) bonds per nm², for the two new faces together.", "The slab is bare and stoichiometric. A learned potential (PET-OMat) chose its cut and starting positions, from which r²SCAN+rVV10 relaxed it, with its middle held. A reconstruction may have been missed.", "The remaining notes are on the crystal's structure and ground state.", "Without spin–orbit coupling, a narrow gap in r²SCAN+rVV10 of a compound of Sb, Te, Hg or Tl can be too wide as well as too narrow.", "With spin–orbit coupling a gap in r²SCAN+rVV10 is usually too narrow, so it needn't be nearer the real one than the gap without."], "caution": "Some of these results are doubtful; see the notes after them.", "values": {"surface_energy_J_per_m2": 1.24, "ionisation_energy_eV": 4.3, "electron_affinity_eV": 3.55, "ionisation_energy_hse06_eV": 4.33, "electron_affinity_hse06_eV": 3.43, "work_function_eV": 4.12, "gap_at_face_eV": 0.0, "tensile_surface_stress_averaged_over_directions_N_per_m": 1.0, "outer_atoms_move_out_from_slab_middle_A": {"La": -0.4, "Au": -0.6}}, "structure": {"cell": {"a": 10.158}, "sites": [["La", "12a", 0.375, 0, 0.25], ["Au", "12b", 0.875, 0, 0.25], ["Sb", "16c", 0.0846, 0.0846, 0.0846]], "relaxed_in": "r²SCAN+rVV10", "starting_structure": "a calculated one from the Materials Project", "slab": {"atoms": 80, "thickness_A": 20.3, "surface_cell": {"a": 10.16, "b": 10.16, "gamma": 90.0}}}, "ground_state": {"method": "r²SCAN+rVV10", "program": "dft", "energy_above_hull_meV_per_atom": 0, "magnetic_order": "none"}, "notes_on_the_results": {"notes": ["The face has states of its own at the Fermi level. Moments or a larger reconstruction could open a gap and lower the energy.", "HSE06 was run on a mesh that is coarse for a slab with no gap, so its band edges are less sure.", "The values leave out spin–orbit coupling, which takes the crystal's gap from 0.75 to 0.64 eV, and can move both band edges.", "The remaining notes are on the crystal's structure and ground state.", "The ground state's band edges weren't searched for again with spin–orbit coupling, so its gap with that may be too wide."]}, "run_times": {"this_property": ["The learned potential PET-OMat, first guess at the structure, which DFT may not use (20 atoms): 6 s on 4 vCPUs (AMD EPYC).", "The learned potential PET-OMat, screening and relaxations of candidate slabs, 3 runs (at most 128 atoms): from 76 s (1 face) to 4.5 min (7 faces) on 16 vCPUs (AMD EPYC), summing to 7.6 min.", "r²SCAN+rVV10 single point, 24 runs: from 21 s (40 atoms, 4 k-points, cell with vacuum) to 6.8 min (100 atoms, 28 k-points, cell with vacuum) on 16 vCPUs (AMD EPYC), summing to 69 min.", "r²SCAN+rVV10 single point, 2 runs (20 atoms): 59 s (63 k-points) and 75 s (80 k-points) on 4 vCPUs (AMD EPYC).", "r²SCAN+rVV10 relaxation in a fixed cell, 11 runs (cell with vacuum): from 82 s (60 atoms, 6 k-points, 6 steps) to 9.8 min (100 atoms, 15 k-points, 6 steps) on 16 vCPUs (AMD EPYC), summing to 39 min.", "HSE06 single point with band energies (20 atoms, 3×3×3 k-mesh, bands at 3 k-points): 70 s on 16 vCPUs (AMD EPYC).", "r²SCAN+rVV10 single point with band energies, 2 runs (20 atoms, bands at 1 k-point): 19 s (3×3×3 k-mesh) and 23 s (32 k-points) on 4 vCPUs (AMD EPYC).", "r²SCAN+rVV10 single point with band energies (60 atoms, 16 k-points, bands at 20 k-points, cell with vacuum): 4.4 min on 16 vCPUs (AMD EPYC).", "HSE06 single point, 4 runs (cell with vacuum): from 95 s (40 atoms, 4 k-points) to 13 min (60 atoms, 6 k-points) on 16 vCPUs (AMD EPYC), summing to 24 min.", "Together these used 39 vCPU-hours.", "These runs were for 6 cuts of its faces together."]}}